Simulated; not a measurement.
{"formula": "BaSr2Mg2", "space_group": "P4/mbm", "property": "plasma frequency and Fermi velocity", "method": {"name": "r²SCAN", "program": "The DFT code and BoltzTraP2 26.3.1", "known_error": "In our tests on 28 metals, its plasma frequencies missed the measured ones by 13% in the median and were mostly too high, most of all in the magnets Fe and FeSn, at 1.7 and 2.6 times the measured."}, "notes": ["BoltzTraP2 interpolated the bands from 360 irreducible k-points. The sums over the Fermi surface are at 300 K, without spin–orbit coupling. The plasma frequency is Drude's, unscreened. All electrons are taken to have one mean free path λ, which isn't calculated. Correlations that make electrons heavier are left out."], "structure": {"cell": {"a": 10.183, "c": 3.97}, "sites": [["Ba", "2a", 0, 0, 0], ["Sr", "4g", 0.1318, 0.6318, 0], ["Mg", "4h", 0.3365, 0.8365, 0.5]], "relaxed_in": "r²SCAN", "starting_structure": "a calculated one from the Alexandria database"}, "values": {"plasma_frequency_eV": 3.01, "rms_fermi_velocity_1e5_m_per_s": 4.23, "resistivity_times_mean_free_path_1e-16_ohm_m2": 24.5, "lowest_plasma_frequency_eV": 2.76, "highest_plasma_frequency_eV": 3.44, "resistivity_times_mean_free_path_along_best_axis_1e-16_ohm_m2": 20.6, "resistivity_times_mean_free_path_along_worst_axis_1e-16_ohm_m2": 27.0}, "ground_state": {"method": "r²SCAN", "program": "dft", "energy_above_hull_meV_per_atom": 68, "magnetic_order": "none"}, "notes_on_the_results": {"notes": ["The plasma frequency is 2.76 eV in the ab plane and 3.44 along c, with a root mean square of 3.01. On their own k-mesh, these sums have 0.80 states per eV and atom at the Fermi level.", "The resistivity times λ is 27.0 × 10⁻¹⁶ Ω m² in the ab plane and 20.6 along c, with a harmonic mean of 24.5."]}, "run_times": {"this_property": ["r²SCAN single point with band energies (10 atoms, 108 k-points, bands at 33 k-points): 27 s on 4 vCPUs (Intel Xeon).", "r²SCAN single point with band energies, 6 runs (10 atoms, 108 k-points): from 12 s (bands at 66 k-points) to 41 s (bands at 320 k-points) on 16 vCPUs (Intel Xeon), summing to 2.5 min.", "BoltzTraP2, band interpolation and Boltzmann transport, 4 runs (10 atoms, 10 bands): from 3 s (33 irreducible k-points) to 5 s (360 irreducible k-points) on 4 vCPUs (AMD EPYC), summing to 14 s.", "Together these used 43 vCPU-minutes."]}}